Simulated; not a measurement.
{"formula": "V2Ir3Al", "space_group": "P4/mmm", "property": "relaxed structure and formation energy", "method": {"name": "r²SCAN", "program": "our DFT code", "known_error": "On magnetic metals in our tests, it missed measured formation enthalpies by 0.08 eV per atom and volumes by 2% on average. Its competing phases and elements may have used any of our builds. Put on one zero, their energies agreed within 0.13 meV per atom in nine of ten, but about one magnetic run in fifty ended in another state."}, "notes": ["A learned potential took the relaxation's first steps, and DFT finished it. No distortion of lower symmetry was looked for, except any that an order of spins or orbitals brings, so the crystal may be unstable against one.", "The values with spin–orbit coupling rest on a further run, with no atom moved and the spins started along c. All the others leave it out. In our tests on six compounds, our DFT code and VASP differed by 0.01 eV per atom on average in the coupling's effect on the formation energy.", "The hull is built from a list of measured and predicted phases of these elements, in the same method. Most of those were relaxed by a learned potential and then loosely by DFT, which in a few left the potential's cell as it was.", "In our tests the cohesive energies of 22 transition metals missed by 0.4 eV per atom on average, and a compound carries its elements' errors in proportion.", "The states at the Fermi level are averaged over about 0.1 eV.", "A label such as Ir1 counts that element's sites, in the structure's order.", "The formation energy is relative to bcc V, fcc Ir and fcc Al.", "Our list of phases has no other structure of this formula, so none was compared.", "r²SCAN can give a metal moments that are too large, or that the real one lacks, and can choose the wrong order."], "caution": "Some of these results are doubtful; see the notes after them.", "structure": {"cell": {"a": 2.812, "c": 10.373}, "sites": [["V", "2g", 0, 0, 0.1723], ["Ir", "1c", 0.5, 0.5, 0], ["Ir", "2h", 0.5, 0.5, 0.3395], ["Al", "1b", 0, 0, 0.5]], "relaxed_in": "r²SCAN", "before_relaxation": {"source": "a calculated one from the Alexandria database", "space_group": "P4/mmm", "cell": {"a": 2.808, "c": 10.58}, "sites": [["V", "2g", 0, 0, 0.1718], ["Ir", "1c", 0.5, 0.5, 0], ["Ir", "2h", 0.5, 0.5, 0.3389], ["Al", "1b", 0, 0, 0.5]]}}, "values": {"formation_energy_eV_per_atom": -0.722, "energy_above_hull_meV_per_atom": 27, "cohesive_energy_eV_per_atom": 6.44, "band_gap_eV": 0.0, "states_at_fermi_level_per_eV_per_atom": 0.57, "unenhanced_sommerfeld_coefficient_mJ_per_K2_per_mol_of_atoms": 1.34, "density_g_per_cm3": 14.28, "volume_Å3_per_atom": 13.67, "magnetic_order": "antiferromagnetic", "kind_of_order_is_decided_in_this_method": true, "net_moment_μB_per_formula_unit": 0.0, "formation_energy_with_spin_orbit_eV_per_atom": -0.71, "band_gap_with_spin_orbit_eV": 0.0, "states_at_fermi_level_with_spin_orbit_per_eV_per_atom": 0.57, "dimensions_of_bonding": 3, "is_polar": false, "nearest_neighbours_Å": {"Ir–Al": 2.59, "V–Ir": 2.64}, "neighbours": {"V": "8 Ir (4 at 2.64 and 4 at 2.67 Å) and 4 V at 2.81 Å [cuboctahedron]", "Ir1": "8 V at 2.67 Å and 4 Ir at 2.81 Å [cuboctahedron]", "Ir2": "4 Al at 2.59 Å, 4 V at 2.64 Å and 4 Ir at 2.81 Å [cuboctahedron]", "Al": "8 Ir at 2.59 Å and 4 Al at 2.81 Å [cuboctahedron]"}, "shortest_distances_of_other_pairs_Å": {"V–Al": 3.4}, "lowest_mixture_of_other_formulas": [{"formula": "VIr", "space_group": "Cmmm", "share_of_atoms": 0.667, "formation_energy_eV_per_atom": -0.605, "structure_is_from": "the Materials Project"}, {"formula": "IrAl", "space_group": "Pm-3m", "share_of_atoms": 0.333, "formation_energy_eV_per_atom": -1.037, "structure_is_from": "the Materials Project"}], "energy_above_that_mixture_meV_per_atom": 27}, "notes_on_the_results": {"notes": ["In its magnetic order, a distortion shifts atoms by up to 0.02 Å, which is averaged out in the structure that is given."]}, "run_times": {"relaxation_and_ground_state": ["The learned potential PET-OMat, first guess at the structure, which DFT may not use (6 atoms): 11 s on 4 vCPUs (AMD EPYC).", "Our DFT code, r²SCAN single point, 10 runs: from 10 s (6 atoms, 588 k-points, light settings) to 29 s (12 atoms, 288 k-points, spin-polarised, light settings) on 4 vCPUs (AMD EPYC), summing to 2.8 min.", "Our DFT code, r²SCAN single point, 6 runs (spin-polarised): from 13 s (12 atoms, 300 k-points, light settings) to 79 s (24 atoms, 512 k-points) on 16 vCPUs (AMD EPYC), summing to 2.9 min.", "Our DFT code, r²SCAN relaxation, 4 runs (spin-polarised): from 13 s (6 atoms, 484 k-points, 6 steps) to 2.2 min (24 atoms, 512 k-points, 5 steps) on 16 vCPUs (AMD EPYC), summing to 4.0 min.", "Our DFT code, r²SCAN single point, 4 runs (12 atoms, spin-polarised, light settings): from 85 s (288 k-points) to 2.5 min (294 k-points) on 4 vCPUs (AMD EPYC), summing to 8.1 min.", "Our DFT code, r²SCAN single point, 2 runs (12 atoms, 288 k-points, spin-polarised, light settings): 22 to 68 s each on 16 vCPUs (AMD EPYC).", "Our DFT code, r²SCAN single point with band energies (24 atoms, 512 k-points, bands at 162 k-points, spin-polarised): 1.9 min on 16 vCPUs (AMD EPYC).", "Our DFT code, r²SCAN single point with density of states (24 atoms, 72 k-points, 576-point k-mesh for the density of states, spin-polarised): 43 s on 16 vCPUs (AMD EPYC).", "Our DFT code, r²SCAN+SOC single point with density of states (24 atoms, 72 k-points, 576-point k-mesh for the density of states): 2.8 min on 16 vCPUs (AMD EPYC).", "Together these used 4.4 vCPU-hours."]}}